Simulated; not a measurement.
{"formula": "Ba2AlNbO6", "space_group": "R-3m", "property": "refractive index and optical absorption", "method": {"name": "r²SCAN by independent particles, moved to HSE06's gap, without excitons, local fields, phonons or spin–orbit coupling", "program": "dft", "known_error": "In our tests on 54 crystals with direct gaps over 1.2 eV, it missed the refractive index measured below the gap by 3% on average, while Abbe numbers were about a quarter too high, and absorption near the edge was often only half the measured."}, "notes": ["The onsets share the error of HSE06's gap. In our tests on 35 oxides of early transition metals to which it gave over 4 eV, HSE06's gap was always wider than the measured one, mostly an edge of absorption, by 1.0 eV on average.", "The remaining notes are on the crystal's structure and ground state.", "In a wide-gap oxide of Ti, V, Nb, Ta, Mo or W, the gap in r²SCAN is typically 0 to 15% below the measured edge of absorption, by our tests."], "values": {"refractive_index_at_long_wavelengths": 2.04, "electronic_permittivity": 4.15, "refractive_index_at_589_nm": 2.08, "birefringence_at_long_wavelengths": 0.003, "birefringence_at_589_nm": 0.003, "abbe_number": 33, "onset_of_direct_absorption_at_1_per_μm_eV": 4.7, "onset_above_band_gap_eV": 0.48, "onset_of_direct_absorption_at_10_per_μm_eV": 5.13, "direct_absorption_at_589_nm_per_μm": 0, "efficiency_of_an_ideal_solar_cell_0.5_μm_thick_by_direct_absorption_percent": 0.0}, "structure": {"cell": {"a": 5.757, "c": 28.102}, "sites": [["Ba", "6c", 0, 0, 0.1323], ["Ba", "6c", 0, 0, 0.2822], ["Al", "3a", 0, 0, 0], ["Al", "3b", 0, 0, 0.5], ["Nb", "6c", 0, 0, 0.4064], ["O", "18h", 0.1486, 0.8514, 0.4568], ["O", "18h", 0.163, 0.837, 0.0388]], "relaxed_in": "r²SCAN", "starting_structure": "a calculated one from the Alexandria database"}, "ground_state": {"method": "r²SCAN", "program": "dft", "energy_above_hull_meV_per_atom": 37, "magnetic_order": "none"}, "notes_on_the_results": {"notes": ["Every transition is moved up by 1.03 eV, which makes the least direct gap 4.22 eV, as in HSE06. That is also its band gap.", "The transition across r²SCAN's least direct gap, at Γ, is forbidden or nearly so: its Kane energy 2|p|²/m is under 0.01 eV. The first transition at that point whose mean Kane energy is 1 eV or more lies 1.15 eV higher.", "Direct absorption that is under 1 per μm, but can still matter in a thick piece, begins at the least direct gap of 4.22 eV.", "Some polarisation reaches 1 per μm at 4.59 eV, and at 4.84 eV all of them do, a spread of 0.24 eV. By axis, it is first reached at 4.59 eV across c and 4.84 eV along c.", "Up to 11 eV, the mean ε₂, smoothed by 0.1 eV, has peaks of 4.6 at 6.2 eV and 6.4 at 10.0 eV.", "The remaining notes are on the crystal's structure and ground state.", "Another structure of this formula, one built by analogy with a form of Sr₂AlNbO₆, in space group Fm-3m, lies 27 meV per atom below the crystal."]}, "run_times": {"this_property": ["HSE06 single point with band energies (20 atoms, 25 k-points, bands at 3 k-points): 17 s on 16 vCPUs (AMD EPYC).", "r²SCAN single point with independent-particle optics (20 atoms, 64 k-points, 161 bands, k·p interpolation between the k-points): 55 s on 4 vCPUs (AMD EPYC).", "r²SCAN single point with independent-particle optics (20 atoms, 64 k-points, 1 k-point for the optics, 62 empty bands): 19 s on 4 vCPUs (AMD EPYC).", "Together these used 9.5 vCPU-minutes."]}}